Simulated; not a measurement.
{"formula": "Hf6Zn5Ga", "space_group": "Immm", "property": "plasma frequency and Fermi velocity", "method": {"name": "r²SCAN", "program": "The DFT code and BoltzTraP2 26.3.1", "known_error": "In our tests on 28 metals, its plasma frequencies missed the measured ones by 13% in the median and were mostly too high, most of all in the magnets Fe and FeSn, at 1.7 and 2.6 times the measured."}, "notes": ["BoltzTraP2 interpolated the bands from 2800 irreducible k-points. The sums over the Fermi surface are at 300 K, without spin–orbit coupling. The plasma frequency is Drude's, unscreened. All electrons are taken to have one mean free path λ, which isn't calculated. Correlations that make electrons heavier are left out."], "values": {"plasma_frequency_eV": 3.19, "rms_fermi_velocity_1e5_m_per_s": 4.03, "resistivity_times_mean_free_path_1e-16_ohm_m2": 20.9, "lowest_plasma_frequency_eV": 3.08, "highest_plasma_frequency_eV": 3.36, "resistivity_times_mean_free_path_along_best_axis_1e-16_ohm_m2": 19.0, "resistivity_times_mean_free_path_along_worst_axis_1e-16_ohm_m2": 22.1}, "structure": {"cell": {"a": 4.659, "b": 6.533, "c": 13.971}, "sites": [["Hf", "4g", 0, 0.2492, 0], ["Hf", "8l", 0, 0.2503, 0.3333], ["Zn", "2b", 0, 0.5, 0.5], ["Zn", "4i", 0, 0, 0.1669], ["Zn", "4j", 0.5, 0, 0.3304], ["Ga", "2c", 0.5, 0.5, 0]], "relaxed_in": "r²SCAN", "starting_structure": "a calculated one from the Alexandria database"}, "ground_state": {"method": "r²SCAN", "program": "dft", "energy_above_hull_meV_per_atom": 52, "magnetic_order": "none"}, "notes_on_the_results": {"notes": ["The plasma frequency is 3.36 eV along b, 3.13 along c and 3.08 along a, with a root mean square of 3.19. On their own k-mesh, these sums have 0.42 states per eV and atom at the Fermi level.", "The resistivity times λ is 19.0 × 10⁻¹⁶ Ω m² along b, 21.9 along a and 22.1 along c, with a harmonic mean of 20.9."]}, "run_times": {"this_property": ["r²SCAN single point with band energies, 10 runs (12 atoms, 192 k-points): from 10 s (bands at 66 k-points) to 1.8 min (bands at 1,400 k-points) on 16 vCPUs, summing to 6.0 min.", "BoltzTraP2, band interpolation and Boltzmann transport, 5 runs (12 atoms): from 4 s (7 bands, 66 irreducible k-points) to 59 s (8 bands, 2,800 irreducible k-points) on 4 vCPUs (AMD EPYC), summing to 83 s.", "Together these used 1.7 vCPU-hours."]}}